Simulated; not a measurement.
{"formula": "NaAg2I3", "space_group": "Cc", "property": "electric field gradients and quadrupole couplings", "method": {"name": "r²SCAN+rVV10", "program": "dft", "known_error": "In our tests on 74 crystals, 83 quadrupole couplings of various elements lay typically 10% from the measured ones, and within 25% four times in five, though small ones can be far off."}, "notes": ["The gradients are for atoms at rest. Vzz is the tensor's principal value of largest size. A coupling is the size of eQVzz/h, for the isotope's tabulated quadrupole moment Q (Stone, IAEA, INDC(NDS)-0833, 2021). A site's number counts its element's sites in the structure's order.", "Spin–orbit coupling is left out, which can move the gradients at and beside I. In our tests it moved some heavy elements' by next to nothing, and Bi's in Bi₂Se₃ by over half.", "The remaining notes are on the crystal's structure and ground state.", "r²SCAN+rVV10 puts Cu's and Ag's filled d levels too high, so such a compound's gap is typically 1 to 2 eV too narrow, and can close.", "With spin–orbit coupling a gap in r²SCAN+rVV10 is usually too narrow, so it needn't be nearer the real one than the gap without."], "caution": "Some of these results are doubtful; see the notes after them.", "values": {"sites": {"Na": {"Vzz_1e21_V_per_m2": -0.14, "asymmetry": 0.67, "isotope": "23Na", "quadrupole_coupling_size_MHz": 0.353, "highest_NQR_line_MHz": 0.189}, "Ag1": {"Vzz_1e21_V_per_m2": 0.95, "asymmetry": 0.9}, "Ag2": {"Vzz_1e21_V_per_m2": -0.9, "asymmetry": 0.46}, "I1": {"Vzz_1e21_V_per_m2": -17.3, "asymmetry": 0.12, "Vzz_axis": "towards a neighbouring Na", "isotope": "127I", "quadrupole_coupling_size_MHz": 288, "highest_NQR_line_MHz": 86.2}, "I2": {"Vzz_1e21_V_per_m2": 15.0, "asymmetry": 0.94, "Vzz_axis": "at 35° to its shortest bond (to Ag)", "isotope": "127I", "quadrupole_coupling_size_MHz": 249, "highest_NQR_line_MHz": 66.6}, "I3": {"Vzz_1e21_V_per_m2": -15.5, "asymmetry": 0.01, "Vzz_axis": "towards a neighbouring Na", "isotope": "127I", "quadrupole_coupling_size_MHz": 257, "highest_NQR_line_MHz": 77.1}}}, "structure": {"cell": {"a": 8.137, "b": 14.326, "c": 8.089, "beta": 108.9}, "sites": [["Na", "4a", 0, 0.0898, 0], ["Ag", "4a", 0.002, 0.254, 0.4937], ["Ag", "4a", 0.0053, 0.4199, 0.9949], ["I", "4a", 0.3688, 0.2359, 0.624], ["I", "4a", 0.3715, 0.4089, 0.1065], ["I", "4a", 0.3932, 0.0827, 0.1251]], "relaxed_in": "r²SCAN+rVV10", "starting_structure": "a calculated one from the Alexandria database"}, "ground_state": {"method": "r²SCAN+rVV10", "program": "dft", "energy_above_hull_meV_per_atom": 63, "magnetic_order": "none"}, "notes_on_the_results": {"notes": ["By Löwdin's projections, I1's p orbital along the axis of Vzz holds 1.90 electrons, and the two across it 1.82 each on average; I2's p orbital along the axis of Vzz holds 1.82 electrons, and the two across it 1.89 each on average; I3's p orbital along the axis of Vzz holds 1.90 electrons, and the two across it 1.82 each on average. These counts move charge from anions to cations, so they compare only between sites with like neighbours, and to about 0.03 electron. In our tests an imbalance of under 0.2 electron followed the gradient poorly.", "Where the asymmetry is near 1, Vzz's sign and axis say little.", "The remaining notes are on the crystal's structure and ground state.", "Learned potentials relaxed some other structures of this formula and put them higher, and DFT didn't calculate them, so one may still be lower."]}, "run_times": {"this_property": ["r²SCAN+rVV10 single point with electric field gradients (12 atoms, 96 k-points): 25 s on 16 vCPUs (Intel Xeon).", "r²SCAN+rVV10 single point (12 atoms, 96 k-points): 52 s on 16 vCPUs (Intel Xeon).", "Together these used 21 vCPU-minutes."]}}